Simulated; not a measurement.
{"formula": "W2MoS6", "space_group": "P-6m2", "property": "band gap under pressure", "method": {"name": "r²SCAN+rVV10, from cells of slightly less and more volume with the shape and atoms relaxed, at 0 K", "program": "dft", "known_error": "In our tests of r²SCAN on nine mostly stiff crystals without moments, the gap's dE/d ln V was on average 1.0 eV from the measured one and its dE/dP 7 meV per GPa, though a soft crystal's error per GPa can be many times that."}, "notes": ["Its molecules, chains or layers are only weakly bound to one another, so the modulus, and any slope per GPa, is rough.", "The slopes leave out spin–orbit coupling, which can change them."], "caution": "Some of these results are doubtful; see the notes after them.", "values": {"gap_slope_with_pressure_meV_per_GPa": null, "gap_slope_with_log_volume_eV": null, "least_direct_gap_slope_with_log_volume_eV": -1.0, "hydrostatic_bulk_modulus_GPa": 36.5}, "structure": {"cell": {"a": 3.17, "c": 19.291}, "sites": [["W", "2g", 0, 0, 0.3231], ["Mo", "1c", "1/3", "2/3", 0], ["S", "2g", 0, 0, 0.0807], ["S", "2h", "1/3", "2/3", 0.2421], ["S", "2h", "1/3", "2/3", 0.4041]], "relaxed_in": "r²SCAN+rVV10", "starting_structure": "a calculated one from the Alexandria database"}, "ground_state": {"method": "r²SCAN+rVV10", "program": "dft", "energy_above_hull_meV_per_atom": 8, "band_gap_eV": 1.05, "band_gap_with_spin_orbit_eV": 1.03, "magnetic_order": "none"}, "notes_on_the_results": {"notes": ["With 2% less and more volume (steps of 0.02 in ln V), and the shape and atoms relaxed, the pressure changes by +0.85 and −0.61 GPa, which is a bulk modulus of 36.5 GPa. Each 1% of volume changes a by 0.10% and c by 0.80%.", "The r²SCAN+rVV10 gap changes by −27 meV when squeezed and by +17 meV when stretched. Those make no single slope. The squeezed side alone gives a dE/d ln V of 1.35 eV and the stretched side 0.85, and neither counts as a result.", "The least direct gap changes by +19 meV when squeezed and by −21 meV when stretched, so its dE/d ln V is −1.00 eV and its dE/dP is 27.5 meV per GPa.", "A small strain leads to a lower energy, so the structure may be unstable, and these results are for it with its symmetry kept.", "The remaining notes are on the crystal's structure and ground state.", "At its size, the gap in r²SCAN+rVV10 is typically 20 to 40% too narrow, by our tests, and can be under half the real one."]}, "run_times": {"this_property": ["r²SCAN+rVV10 relaxation in a fixed cell, 7 runs (9 atoms, 288 k-points): from 6 s (1 step) to 12 s (5 steps) on 16 vCPUs (AMD EPYC), summing to 63 s.", "r²SCAN+rVV10 single point with band energies, 3 runs (9 atoms, 98 k-points, bands at 32 k-points): 12 to 14 s each on 4 vCPUs (AMD EPYC), summing to 39 s.", "Together these used 19 vCPU-minutes."]}}